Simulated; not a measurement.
{"formula": "TiCr5", "space_group": "Cmmm", "property": "band gap", "method": {"name": "HSE06, without phonons or spin–orbit coupling", "program": "dft", "known_error": "In our tests HSE06 closed several narrow gaps, of up to 0.3 eV, and an optical one of 0.75 eV. A zero can also be false where the real crystal has a lower symmetry."}, "notes": ["The remaining notes are on the crystal's structure and ground state.", "r²SCAN puts the magnetic metals Cr, Fe and Co too low in energy beside many of their compounds, so one that has been made can seem unstable, most of all where that element is among its competing phases.", "r²SCAN can give a metal moments that are too large, or that the real one lacks, and can choose the wrong order.", "r²SCAN's large moments on Cr made several metals' volumes over 5% too large in our tests."], "values": {"band_gap_eV": 0.0}, "structure": {"cell": {"a": 4.267, "b": 12.791, "c": 2.992}, "sites": [["Ti", "2a", 0, 0, 0], ["Cr", "2c", 0.5, 0, 0.5], ["Cr", "4i", 0, 0.334, 0], ["Cr", "4j", 0, 0.1714, 0.5]], "relaxed_in": "r²SCAN", "starting_structure": "a calculated one from the Alexandria database"}, "ground_state": {"method": "r²SCAN", "program": "dft", "energy_above_hull_meV_per_atom": 67, "band_gap_eV": 0.0, "magnetic_order": "ferrimagnetic"}, "notes_on_the_results": {"notes": ["Neither spin has a gap at the Fermi level in HSE06."]}, "run_times": {"this_property": ["HSE06 single point with band energies (6 atoms, 243 k-points, bands at 14 k-points, spin-polarised): 40 s on 16 vCPUs (AMD EPYC).", "HSE06 single point (6 atoms, 243 k-points, spin-polarised): 25 s on 16 vCPUs (AMD EPYC).", "Together these used 17 vCPU-minutes."]}}